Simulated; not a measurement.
{"film": "Ru", "face": "Ru(0001)", "precursor": "Ru(chd)(CO)3", "co_reactants": ["HCHO"], "abbreviations": {"chd": "1,3-cyclohexadiene, C6H8", "C6H6": "benzene, C6H6"}, "about": "A calculated cycle of thermal atomic layer deposition (ALD), in growth on one face of the film itself, so it says nothing of nucleation on another material. Its values are calculated, and use a measurement only where they say so. The precursor and the process may never have been tried, and volatility wasn't calculated. * marks an adsorbed species, (g) a gas and (s) a solid. Formulas show which atoms are joined, and no multiple bonds.", "caveat": "In rev-vdW-DF2's tests of this slab with Cl, CO and an adatom, a finer k-mesh than the energies' moved an energy of adsorption by up to 0.01 eV (0.5%), a wider cell (where the site was the same) by 0.01 eV (0.6%), and more held layers by 0.07 eV (3.3%), where the percentages are of those energies' mean size.", "series": ["Thermal ALD on Ru(0001) with HCHO, in which the metal's precursor changes", "Thermal ALD on Ru(0001) from Ru(chd)(CO)3, in which the co-reactant changes", "Thermal ALD from Ru(chd)(CO)3 and HCHO, in which the film or its face changes"], "conditions": "Ru(chd)(CO)3 at 10 Pa for 2 s, then HCHO at 100 Pa for 10 s, each followed by 5 s in vacuum.", "method": {"slab": "The slab was cut from the crystal at rev-vdW-DF2's lattice (a = 2.711, c = 4.276 Å), and is 6.4 Å thick, with its lowest 50% of atoms held.", "dft": "Plane-wave PAW DFT in our DFT code. Each adsorbed fragment and each step was calculated alone on a slab about 11 to 14 Å wide. Learned potentials proposed poses and paths, and rev-vdW-DF2 gave the structures and the adsorbates' harmonic vibrations. r²SCAN+rVV10, optB88-vdW and RPBE are single points on those. optB88-vdW is close kin to rev-vdW-DF2, so their agreement shows little. RPBE has no dispersion, and can leave a molecule unbound on those structures, which acts as a false barrier to its landing, so its kinetics means little for bulky precursors.", "network": "The steps were listed by rule: the loss of each ligand, the scissions of small fragments, chosen transfers of H and of ligands, and the ways to volatile products. A step outside that list may be faster. A metal complex or silane that any of our cycles doses is taken only in the pose in which it lands, even where a step makes it on the face. Some have a form that is lower by 0.2 to about 2 eV, so such a step can be far too slow. A larger ligand breaks down only by the one or two routes that a rough search with the learned potential PET-MAD found easiest, and takes H in one order. That choice matters: for one Ru precursor, adding other cycles' carbon fragments cut the growth 7 to 600 times, and the precursor's own deposition thousands of times.", "rates": "Harmonic transition-state theory, on the adsorbates' own modes less a saddle's lowest, with those under 50 cm⁻¹ raised to that, and ideal gases with their full entropy. There's no tunnelling, and equivalent paths count once. Diffusion and a molecule's landing in its adsorbed state are assumed to have no barrier. An atom joins or leaves a solid, with no barrier, as a bare adatom. On a flat face a lone one usually lies well above the solid, so the last ligand may leave more easily at a real step or island. A metal atom can also do so with one of the face's O, as at a kink, and in a further run with one halogen. Either can give etching, which may or may not be real. Where DFT's layers of a compound film's own elements, or of Al or Zn, gather into islands, atoms also pass straight between those and the solids, which can speed etching as well as growth, though a step's values are a lone adatom's. Other atoms first have to leave theirs.", "simulation": "Our own mean-field rate equations, with 15 sites a nm² and nothing fitted to measurements, ran from the clean face for up to 100 cycles. Residues can go on building up for thousands, so even a growth that isn't marked as still changing may later fall, or stop. By-products never return, one with a metal, Si or B but no C or H leaves no faster than its vapour pressure in that functional allows (where it isn't also a reactant, and the calculated solids and 100 Pa of O2 can make it up; RPBE's is often many powers of ten above the others', and can give false etching), and the face keeps its structure. In a cycle, residues stay on top and block the face, and a solid that their chemical potentials favour is only noted. The precursor was also run by itself, on the steps that all its cycles on this face share, and once more with its metal's carbides, nitrides, oxides and phosphides free to grow and one atomic layer of the film within reach. Any carbon of its own can also become graphite, with no barrier, in a third such run, and in no other. In those three its own O, and its N except on a nitride, are crowded as its other fragments are. No other solid has a surface of its own, so the model can miss the growth of an oxide that ends a real window. The cycles ended sooner only where they repeated exactly, or were very slow to integrate. Any others are marked as still changing if their deposit varied by over 5% plus 0.005 atoms a nm² in the last 30, unless they swing. A swing's mean can depend on the time steps. Bare foreign adatoms that are under 1e-20 a site name no solid, unless the face also holds islands of them, or bare carbon chains.", "crowding": "A fragment's binding weakens as in DFT's layers of it, or of one with the same two or more atoms other than H, and steeply beyond the densest, which a small cell can make too sharp for a large ligand. Any other, and NH3, is raised by the layer's spreading pressure times its van der Waals footprint, and if it's volatile by at most its binding. Any attraction in DFT's layers is left out, unless single atoms gather into islands. A gas with a calculated vapour pressure counts as volatile above 1e-4 Pa, a sharp switch that can itself start or stop the growth. Only this cycle's own layers lend their curves, so another cycle on this face may crowd the same fragment differently. A molecule that may lie on top of the layer takes almost no room, so one that evaporates slowly can pile up past a layer. A metal complex's saddle is raised as its reactants are, and any other by the mean of its two sides. There are no hydrogen bonds between unlike species, so NH3 and H2O are hindered too much. In 5678 of our rev-vdW-DF2 calculations of a fragment or a saddle in a layer of another, made after this rule was chosen, the mean rise was 0.52 eV, and 0.80 eV by this rule, whose mean error was 0.50 eV (77% of the rises' mean size). 40% of those layers were of O, CO, Cl or F, and 75% on pure metals. A full layer can jam, since a step's products need their whole size in it, which can give a false lack of growth. Growth can be very sensitive to those sizes: making one residue 7% smaller cut one cycle's a hundredfold, and giving fragments that differ only in H their own sizes, in place of one, moved some onsets by over 200 K, in several functionals alike. The model also assumes that H crowds only H, that bare metal atoms crowd only each other, that a co-reactant's own O, N, halogen, Si, B, Al or Zn species crowd only each other (but for O beside a halide or oxide precursor), and that all the rest crowd each other. In DFT's layers those groups do crowd each other. The assumption stands in for a real layer's defects and for reactions on top of it, so the groups' amounts can add up to more than a real face holds. One further run has a single group. Where a layer was calculated in two cells, and its lone fragment binds more strongly in the wider one than in the narrower, that gain is left out, as is any smaller repulsion."}, "checks_against_measurements": ["This model missed our pass mark against published processes (70% of each outcome right, and temperatures within 50 K, better than guessing their median and 75% in order). So did an earlier version, whose cases guided its changes. It ran at its own doses, on flat faces, and is fitted to no case, but wasn't built blind to any. Growth counted, self-limited or not, at any temperature that the paper tried, unless one foreign solid stayed favoured. The figures are rev-vdW-DF2's. Its new cases are too few for a pass. Of 6 processes that grew the metal, it grew it in 3, but all of those are just old cases with one more dose. In 6 that grew an oxide or a nitride, it grew no metal, but nothing else either. For 7 precursors, its temperatures of decomposition were a mean 219 K from the published ones (42% of the absolute temperature; +162 K with its sign), or 120 K (23%; +40 K) if their carbon can become graphite, against 85 K for guessing their median. Many of the published ones are only upper bounds, and one is disputed. On the old cases, which are no test of the changes, it grew the metal in 19 of the 24 that did (RPBE in 4, and rev-vdW-DF2 in 2 if every adsorbate crowds every other), and wrongly in 3 of the 11 that didn't. It was off by 78 K (16%; +58 K) in 18 lowest reported temperatures of growth, against 47 K for guessing, and by 267 K (50%; +255 K) in 8 of decomposition, or 126 K (24%; +37 K) with graphite, against 86 K. Temperatures outside 50 to 650 °C count as those ends, and without graphite 9 of the 15 precursors didn't decompose below 650 °C. Most of the processes that grew the metal burn the ligands of Ru, Rh or Ir, and none confirms the model's growth from a chloride, or of a silicide or an aluminide.", "Against the tabulated enthalpies of 26 whole reactions of 12 precursors (halides, carbonyls and RuO₄), for each molecule of precursor, the mean absolute error was 1.57 eV (47% of the mean size) in rev-vdW-DF2, 1.59 (47%) in r²SCAN+rVV10, 1.94 (57%) in optB88-vdW and 1.76 (52%) in RPBE. Every one was too far uphill in every method, so the methods' spread doesn't show this error. VASP repeated three of them in all but RPBE, and was a further 0.05 to 0.36 eV uphill (2% to 13% of the error). In rev-vdW-DF2, 93 differences between them of over 0.3 eV (5.1 on average) were 15% off, and 95% had the right sign. So rev-vdW-DF2 missed our pass mark (0.5 eV and 15%). For 3 that burn two precursors' ligands, the mean absolute error was 5.53 eV (8.9% of the mean size) in rev-vdW-DF2, 4.46 (7.1%) in r²SCAN+rVV10, 5.67 (9.1%) in optB88-vdW and 4.88 (7.8%) in RPBE. So rev-vdW-DF2 missed our pass mark (the same).", "Against 15 barriers of small molecules on Ru, Rh, Ir and NiAl, derived from measurements (three are those of functionals that match molecular beams, one of them RPBE), the mean absolute error was 0.41 eV (46% of the mean size) in rev-vdW-DF2, 0.50 (55%) in r²SCAN+rVV10, 0.35 (39%) in optB88-vdW and 0.16 (18%) in RPBE. On average rev-vdW-DF2 put the 7 from the gas 0.56 eV (77%) too low, the 5 splittings on the surface 0.29 eV (31%) too low and the 3 recombinations 0.28 eV (22%) too high. In rev-vdW-DF2, 29 differences between them of over 0.2 eV (0.87 on average) were 58% off, and 86% had the right sign. So rev-vdW-DF2 missed our pass mark (0.2 eV and 25%, with differences under 50% off and 85% right in sign). RPBE met it. Trends between faces are barely tested. No measured case had a halogen, a precursor or a large ligand, or was on Mo or a silicide.", "Against 9 binding energies of H, O and small molecules on Ru, Rh and Ir, derived from measurements, the mean absolute error was 0.33 eV (29% of the mean size) in rev-vdW-DF2, 0.49 (43%) in r²SCAN+rVV10, 0.33 (29%) in optB88-vdW and 0.29 (25%) in RPBE. In rev-vdW-DF2, all of them were too strong. RPBE's error is mostly that of NH₃ and two alkanes, which it binds too weakly or not at all. In rev-vdW-DF2, 7 differences between them of over 0.2 eV (0.61 on average) were 25% off, and 100% had the right sign. So rev-vdW-DF2 missed our pass mark (0.2 eV and 25%, with differences under 50% off and 85% right in sign). Trends between faces are barely tested. No measured case had a halogen, a precursor or a large ligand, or was on Mo or a compound."], "this_network": {"fragments": 70, "steps": {"with a saddle": 91, "with no saddle on their lowest proposed path": 2, "with an estimated top": 3}, "layers": 11}, "how_steps_are_given": "Each functional's list is the reaction energy and the barrier (electronic, in eV), and log10 of the rate constant per second at 200, 300 and 400 °C. All are for the bare face, and count from reactants that lie apart, so crowding changes them. A rate is the constant times each reactant's coverage, and a landing's is for one site at its dose's pressure. The bonds and the prefactor are rev-vdW-DF2's, and the prefactor goes with the electronic barrier at 300 °C. The lists of fastest steps rank only scissions, chosen transfers and desorption, and not additions or most other reverse steps, which may be faster.", "cycle": {"simulation": "rev-vdW-DF2's at 100 °C", "outcome": "unlimited growth, with solid C favoured", "its last cycle's balance for each Ru atom, to two figures, without traces but with side reactions, which an endless supply of gas can make huge": "Ru(chd)(CO)3(g) + 3200 HCHO(g) → Ru(s) + C6H6(g) + 3200 CO(g) + 3200 H2(g)", "doubt": "For its gases to leave at 100 °C, the model's crowding has to weaken their binding: C6H6's by at least 1.2 eV. On a real face they may stay, or react in another way.", "route": "One closed route along that cycle's net flows, for one unit of Ru. Others run beside it, so its net reaction needn't be the balance. On balance this route takes up no HCHO.", "net": {"reaction": "Ru(chd)(CO)3(g) → Ru(s) + C6H6(g) + 3 CO(g) + H2(g)", "electronic energy, and free energy at 200, 300 and 400 °C with each gas at 1 bar, in eV": {"rev-vdW-DF2": [2.6, -0.44, -0.99, -1.54], "r²SCAN+rVV10": [2.89, -0.15, -0.7, -1.25], "optB88-vdW": [2.48, -0.57, -1.12, -1.66], "RPBE": [2.16, -0.88, -1.43, -1.98]}, "agreement": "The functionals agree on the sign at 300 °C, where they differ by up to 0.73 eV, or 69% of its mean size.", "by_other_methods": {"about": "Enthalpy at 298 K, partly from measurement. The gases and the solid's free atoms are in each method, in Gaussians, with rev-vdW-DF2's vibrations. The atoms condense by their elements' measured enthalpies of sublimation (CRC Handbook, 2000), and a compound forms from its elements in rev-vdW-DF2. It has no spin–orbit coupling, whose lowering of a heavy atom would put deposition further downhill. No rate or simulation uses it. Against the tabulated enthalpies of 12 reductions of gaseous halides and oxides by H₂, the mean absolute error was 0.46 eV (20% of the mean size) in ωB97M-V, 0.55 (23%) in ωB97M(2) and 0.35 (15%) in CCSD(T). So ωB97M-V missed our pass mark (0.5 eV and 15%). On the 26 reactions by which the slabs' methods were checked, the mean absolute error was 0.72 eV (21% of the mean size) in ωB97M-V, 0.85 (25%) in ωB97M(2) and 0.32 (9.4%) in CCSD(T). On the 3 that burn ligands, the mean absolute error was 1.68 eV (2.7% of the mean size) in ωB97M-V, 1.68 (2.7%) in ωB97M(2) and 0.32 (2.1%) in CCSD(T) (on the 1 that gave a value). No scored case had Rh or Ir.", "enthalpy_at_25_°C_eV": {"CCSD(T)": 1.58, "ωB97M-V": 1.03, "ωB97M(2)": 2.01}}}, "doses": [{"dose": "Ru(chd)(CO)3", "sum": "Ru(chd)(CO)3(g) → Ru(s) + C6H6(g) + 3 CO* + 2 H*", "steps": [{"step": "Ru(chd)(CO)3(g) → Ru(chd)(CO)3*", "rev-vdW-DF2": [-3.74, 0.0, 3.7, 3.7, 3.6], "r²SCAN+rVV10": [-4.39, 0.0, 3.7, 3.7, 3.6], "optB88-vdW": [-3.45, 0.0, 3.7, 3.7, 3.6], "RPBE": [-1.2, 0.0, 3.7, 3.7, 3.6]}, {"step": "Ru(chd)(CO)3* → Ru(cyclo[CH2CHCHCHCHCH])(CO)3* + H*", "rev-vdW-DF2": [-0.33, 0.54, 10.2, 10.9, 11.4], "r²SCAN+rVV10": [-0.39, 0.52, 10.5, 11.1, 11.6], "optB88-vdW": [-0.27, 0.59, 9.7, 10.5, 11.0], "RPBE": [0.07, 0.92, 6.2, 7.6, 8.6], "bonds_at_the_saddle": "C–H 1.42 Å", "log10_prefactor": 15.7}, {"step": "Ru(cyclo[CH2CHCHCHCHCH])(CO)3* → Ru(CO)3* + cyclo[CH2CHCHCHCHCH]*", "rev-vdW-DF2": [-1.02, 0.12, 12.1, 12.3, 12.5], "r²SCAN+rVV10": [-1.06, 0.16, 11.7, 12.0, 12.2], "optB88-vdW": [-1.04, 0.0, 13.0, 13.1, 13.1], "RPBE": [-1.02, 0.01, 13.0, 13.1, 13.1], "bonds_at_the_saddle": "Ru–C 2.49 Å", "log10_prefactor": 13.4}, {"step": "cyclo[CH2CHCHCHCHCH]* → C6H6* + H*", "rev-vdW-DF2": [-0.62, 0.47, 9.4, 10.1, 10.6], "r²SCAN+rVV10": [-0.7, 0.51, 9.0, 9.8, 10.3], "optB88-vdW": [-0.53, 0.53, 8.7, 9.5, 10.1], "RPBE": [-0.48, 0.55, 8.5, 9.4, 10.0], "bonds_at_the_saddle": "C–H 1.60 Å", "log10_prefactor": 14.2}, {"step": "C6H6* → C6H6(g)", "rev-vdW-DF2": [2.45, 2.45, -9.6, -5.1, -1.9], "r²SCAN+rVV10": [2.83, 2.83, -13.7, -8.5, -4.8], "optB88-vdW": [2.2, 2.2, -7.0, -2.9, -0.1], "RPBE": [0.64, 0.64, 9.6, 10.8, 11.6], "log10_prefactor": 16.4}, {"step": "Ru(CO)3* → Ru(CO)2* + CO*", "note": "Its top isn't a converged saddle, but is held where a learned potential's was.", "rev-vdW-DF2": [-0.11, 0.21, 11.0, 11.3, 11.6], "r²SCAN+rVV10": [-0.18, 0.24, 10.7, 11.1, 11.4], "optB88-vdW": [-0.08, 0.23, 10.8, 11.2, 11.5], "RPBE": [-0.05, 0.26, 10.4, 10.9, 11.2], "log10_prefactor": 13.2}, {"step": "Ru(CO)2* → Ru(CO)* + CO*", "rev-vdW-DF2": [0.18, 0.41, 9.1, 9.9, 10.5], "r²SCAN+rVV10": [0.25, 0.51, 8.0, 9.0, 9.7], "optB88-vdW": [0.07, 0.33, 10.0, 10.6, 11.1], "RPBE": [-0.23, 0.13, 12.1, 12.4, 12.6], "bonds_at_the_saddle": "Ru–O 3.27 Å", "log10_prefactor": 13.5}, {"step": "Ru(CO)* → Ru* + CO*", "rev-vdW-DF2": [-0.19, 0.27, 10.0, 10.5, 10.9], "r²SCAN+rVV10": [-0.21, 0.27, 9.9, 10.5, 10.8], "optB88-vdW": [-0.22, 0.26, 10.1, 10.5, 10.9], "RPBE": [-0.22, 0.31, 9.6, 10.2, 10.6], "bonds_at_the_saddle": "Ru–C 2.84 Å", "log10_prefactor": 12.9}, {"step": "Ru* → Ru(s)", "reaction_energy_eV": {"rev-vdW-DF2": -1.34, "r²SCAN+rVV10": -1.37, "optB88-vdW": -1.26, "RPBE": -1.24}}]}, {"dose": "HCHO", "sum": "3 CO* + 2 H* → 3 CO(g) + H2(g)", "steps": [{"step": "CO* → CO(g)", "times": "3", "rev-vdW-DF2": [2.03, 2.03, -5.3, -1.7, 0.8], "r²SCAN+rVV10": [2.22, 2.22, -7.3, -3.4, -0.6], "optB88-vdW": [1.99, 1.99, -4.8, -1.3, 1.1], "RPBE": [1.65, 1.65, -1.2, 1.7, 3.7], "log10_prefactor": 16.2}, {"step": "2 H* → H2*, with no saddle by assumption", "note": "Many starts of H2* fell apart as they relaxed on the learned potential PET-MAD, so the simulation lets it split and rejoin with no saddle, beside any path that has one. DFT didn't test that.", "reaction_energy_eV": {"rev-vdW-DF2": 0.71, "r²SCAN+rVV10": 0.77, "optB88-vdW": 0.67, "RPBE": 0.66}}, {"step": "H2* → H2(g)", "rev-vdW-DF2": [0.52, 0.52, 9.1, 9.9, 10.5], "r²SCAN+rVV10": [0.69, 0.69, 7.3, 8.5, 9.3], "optB88-vdW": [0.44, 0.44, 9.9, 10.6, 11.1], "RPBE": [0.28, 0.28, 11.6, 12.0, 12.3], "log10_prefactor": 14.5}]}]}, "competing_reactions": {"fastest_steps_of_each_reactant_and_ligand": {"Ru(chd)(CO)3*": [{"step": "Ru(chd)(CO)3* → Ru(chd)(CO)2* + CO*", "rev-vdW-DF2": [-0.52, 0.2, 11.0, 11.4, 11.7], "r²SCAN+rVV10": [-0.49, 0.23, 10.7, 11.2, 11.5], "optB88-vdW": [-0.64, 0.11, 12.0, 12.2, 12.4], "RPBE": [-0.77, 0.14, 11.6, 11.9, 12.1], "bonds_at_the_saddle": "Ru–C 2.72 Å", "log10_prefactor": 13.2}, {"step": "Ru(chd)(CO)3* → Ru(cyclo[CH2CHCHCHCHCH])(CO)3* + H*", "values": "as above"}, {"step": "Ru(chd)(CO)3* → Ru(CO)3* + chd*", "note": "Its top isn't a converged saddle, but is held where a learned potential's was.", "rev-vdW-DF2": [-0.57, 1.55, -2.1, 0.7, 2.6], "r²SCAN+rVV10": [-0.62, 1.54, -2.0, 0.8, 2.7], "optB88-vdW": [-0.6, 1.49, -1.4, 1.2, 3.1], "RPBE": [-0.31, 1.98, -6.7, -3.1, -0.6], "log10_prefactor": 14.3}, {"step": "Ru(chd)(CO)3* → Ru(chd)(CO)3(g)", "rev-vdW-DF2": [3.74, 3.74, -19.1, -12.2, -7.3], "r²SCAN+rVV10": [4.39, 4.39, -26.0, -17.9, -12.2], "optB88-vdW": [3.45, 3.45, -16.0, -9.6, -5.2], "RPBE": [1.2, 1.2, 8.0, 10.2, 11.7], "log10_prefactor": 20.7}], "HCHO*": [{"step": "HCHO* → HCO* + H*", "rev-vdW-DF2": [-0.42, 0.13, 13.0, 13.1, 13.1], "r²SCAN+rVV10": [-0.5, 0.1, 13.0, 13.1, 13.1], "optB88-vdW": [-0.33, 0.21, 12.5, 12.7, 12.8], "RPBE": [-0.37, 0.14, 13.0, 13.1, 13.1], "bonds_at_the_saddle": "C–H 1.52 Å", "log10_prefactor": 14.2}, {"step": "HCHO* → CH2* + O*", "rev-vdW-DF2": [-1.17, 0.83, 5.0, 6.5, 7.6], "r²SCAN+rVV10": [-1.35, 0.89, 4.5, 6.0, 7.2], "optB88-vdW": [-1.08, 0.82, 5.2, 6.7, 7.7], "RPBE": [-1.02, 0.85, 4.9, 6.4, 7.5], "bonds_at_the_saddle": "C–O 2.03 Å", "log10_prefactor": 13.8}, {"step": "HCHO* → HCHO(g)", "rev-vdW-DF2": [1.39, 1.39, 3.1, 5.5, 7.2], "r²SCAN+rVV10": [1.61, 1.61, 0.8, 3.6, 5.6], "optB88-vdW": [1.36, 1.36, 3.5, 5.8, 7.4], "RPBE": [0.59, 0.59, 11.7, 12.6, 13.1], "log10_prefactor": 17.8}], "chd*": [{"step": "chd* → cyclo[CH2CHCHCHCHCH]* + H*", "rev-vdW-DF2": [-0.78, 0.02, 13.0, 13.1, 13.1], "r²SCAN+rVV10": [-0.83, 0.02, 13.0, 13.1, 13.1], "optB88-vdW": [-0.72, 0.09, 13.0, 13.1, 13.1], "RPBE": [-0.64, 0.1, 12.9, 12.9, 13.0], "bonds_at_the_saddle": "C–H 1.39 Å", "log10_prefactor": 13.2}, {"step": "chd* → chd(g)", "rev-vdW-DF2": [2.48, 2.48, -8.4, -3.8, -0.6], "r²SCAN+rVV10": [2.89, 2.89, -12.8, -7.4, -3.7], "optB88-vdW": [2.29, 2.29, -6.4, -2.1, 0.8], "RPBE": [0.72, 0.72, 10.3, 11.7, 12.6], "log10_prefactor": 18.0}], "CO*": [{"step": "CO* → CO(g)", "values": "as above"}, {"step": "CO* → C* + O*", "rev-vdW-DF2": [-0.25, 2.03, -8.7, -5.1, -2.5], "r²SCAN+rVV10": [-0.44, 2.07, -9.1, -5.4, -2.8], "optB88-vdW": [-0.18, 2.13, -9.8, -5.9, -3.2], "RPBE": [0.21, 2.42, -12.9, -8.5, -5.4], "bonds_at_the_saddle": "C–O 1.77 Å", "log10_prefactor": 12.8}]}, "the_precursor_alone": {"about": "One dose and purge of the precursor on the clean face at 400 °C, in rev-vdW-DF2's simulation.", "gases_given_off_less_taken_up_per_nm2": {"CO(g)": 370000, "H2(g)": 120000, "Ru(chd)(CO)3(g)": -120000, "C6H6(g)": 120000, "chd(g)": 2.4}, "left_on_each_nm2": {"C*": 1.8, "CCHCHC*": 1.8, "CCHC*": 0.75, "C2*": 0.13}, "one_of_its_routes": "Ru(chd)(CO)3(g) → Ru(s) + C6H6(g) + 3 CO(g) + H2(g)", "steps": [{"step": "Ru(chd)(CO)3(g) → Ru(chd)(CO)3*", "values": "as above"}, {"step": "Ru(chd)(CO)3* → Ru(cyclo[CH2CHCHCHCHCH])(CO)3* + H*", "values": "as above"}, {"step": "Ru(cyclo[CH2CHCHCHCHCH])(CO)3* → Ru(CO)3* + cyclo[CH2CHCHCHCHCH]*", "values": "as above"}, {"step": "cyclo[CH2CHCHCHCHCH]* → C6H6* + H*", "values": "as above"}, {"step": "C6H6* → C6H6(g)", "values": "as above"}, {"step": "Ru(CO)3* → Ru(CO)2* + CO*", "values": "as above"}, {"step": "Ru(CO)2* → Ru(CO)* + CO*", "values": "as above"}, {"step": "Ru(CO)* → Ru* + CO*", "values": "as above"}, {"step": "CO* → CO(g)", "times": "3", "values": "as above"}, {"step": "2 H* → H2*", "rev-vdW-DF2": [0.71, 0.75, 5.9, 7.5, 8.5], "r²SCAN+rVV10": [0.77, 0.79, 5.4, 7.0, 8.2], "optB88-vdW": [0.67, 0.72, 6.4, 7.9, 8.9], "RPBE": [0.66, 0.7, 6.5, 7.9, 9.0], "bonds_at_the_saddle": "H–H 1.18 Å", "log10_prefactor": 14.1}, {"step": "H2* → H2(g)", "values": "as above"}, {"step": "Ru* → Ru(s)", "values": "as above"}]}, "by_thermodynamics": {"about": "Each reactant's most favourable overall reaction by itself or with the film, whatever its rate, among the calculated solids and this network's gases, by rev-vdW-DF2's free energy at 300 °C.", "Ru(chd)(CO)3": {"reaction": "Ru(chd)(CO)3(g) → Ru(s) + 11/2 C(s) + 3/2 CO2(g) + 2 CH4(g)", "electronic energy, and free energy at 200, 300 and 400 °C with each gas at 1 bar, in eV": {"rev-vdW-DF2": [-3.62, -4.99, -5.26, -5.51], "r²SCAN+rVV10": [-3.72, -5.1, -5.36, -5.61], "optB88-vdW": [-3.59, -4.96, -5.23, -5.48], "RPBE": [-2.92, -4.29, -4.55, -4.81]}, "agreement": "The functionals agree on the sign at 300 °C, where they differ by up to 0.81 eV, or 16% of its mean size."}, "HCHO": {"reaction": "HCHO(g) → 1/2 CO2(g) + 1/2 CH4(g)", "electronic energy, and free energy at 200, 300 and 400 °C with each gas at 1 bar, in eV": {"rev-vdW-DF2": [-1.35, -1.21, -1.19, -1.17], "r²SCAN+rVV10": [-1.45, -1.31, -1.29, -1.28], "optB88-vdW": [-1.33, -1.19, -1.17, -1.15], "RPBE": [-1.36, -1.22, -1.21, -1.19]}, "agreement": "The functionals agree on the sign at 300 °C, where they differ by up to 0.12 eV, or 10% of its mean size."}}, "decomposition_in_the_gas": {"method": "Single points in Gaussian bases in our DFT code, on PBE0-D3(BJ) structures, for the single steps that a search with the learned potential OrbMol-v2 found likeliest. Saddles have transition-state theory's rates, and bonds that break without one a ceiling, from rejoining at every collision. The rates are for 10 Pa of the vapour in 100 Pa of N2, and are forward ones alone, so less is lost where the products rejoin. Surfaces, chains and routes of several steps aren't counted, and can be far faster. Against 5 measured rates of silanes' and aluminium alkyls' eliminations at high pressure, the rates were off by a mean factor of 18.1 in ωB97M-V, 19.8 in PBE0-D3(BJ) and 86.0 in r²SCAN-D4. As free-energy barriers, in ωB97M-V, 8 differences between them of over 0.2 eV (0.68 on average) were 29% off, and 100% had the right sign. So ωB97M-V missed our pass mark (tenfold, with differences under 50% off and 85% right in sign). No transition metal's rate was checked, nor the slowing at low pressure. These rates aren't in the simulation.", "Ru(chd)(CO)3": {"fastest_at_400_°C": "Ru(chd)(CO)3 → Ru(chd)(CO)2 + CO", "doubts": ["A cyclic diene can pass its hydrogens to the metal and on to another ligand, or lose them as H2, in several steps, which the total lacks."], "log10 of a ceiling on the calculated channels' forward rate per second at 200, 300 and 400 °C": {"ωB97M-V": [0.9, 4.0, 5.7], "PBE0-D3(BJ)": [-1.1, 2.3, 4.6], "r²SCAN-D4": [-1.6, 1.9, 4.3], "ωB97M(2)": [-0.6, 2.7, 4.9], "CCSD(T)": [0.6, 3.7, 5.6]}}, "HCHO": {"fastest_at_400_°C": "HCHO → CO + H2", "log10 of the calculated channels' forward rate per second at 200, 300 and 400 °C": {"ωB97M-V": [-27.2, -20.6, -16.0], "PBE0-D3(BJ)": [-26.6, -20.1, -15.5], "r²SCAN-D4": [-25.1, -18.9, -14.5], "ωB97M(2)": [-28.1, -21.3, -16.5], "CCSD(T)": [-27.1, -20.5, -15.9]}}}}, "simulated_growth": {"about": "Simulated every 25 °C. Growth is the metal's atoms a nm² in the last cycle, and counts from 0.15. It's unlimited, as in chemical vapour deposition, if it's over 30 or if a dose of the precursor by itself still deposits over a quarter as much after 200 to 1,900 s of it, on the shared steps, which lack any traps or routes that this cycle's add. That deposit may then still be changing, by tenfold or more. What one reactant deposits otherwise is named at about that share, and etching is a net loss of the metal. Such rates assume an endless supply of gas. Self-limited growth needn't be saturated, since the cycle may clear the residues that stop a reactant by itself. A window is where growth is self-limited, the metal's share of the deposit is within 9 at.% of the film's, the precursor doesn't go on depositing with its residues, and no foreign solid is named. One is named only if it's favoured at the end of every dose (in unlimited growth, of the precursor's), among the elements and the incomplete set of compounds, nearly all binary, that were calculated. The face also has to hold over one atom a nm² of each of its foreign elements, even if only in whole ligands, so a solid may be favoured within a window too. Of several, the one that gains most for each of its atoms is named, though another may be more stable. Where the cycles swing, and no solid passes that test in all of them, one that passes it in over half of them is named. All four functionals put every checked deposition from a halide, a carbonyl or RuO4 too far uphill, by about half of its enthalpy's mean size, so a lack of growth, or etching, may be false even where they agree.", "doubt": "The precursor's carbon has no sink in the model's main runs, so any that stays shuts the face, and limits the growth by assumption. A lack of deposition by the precursor alone, or a window's upper end, is therefore no sign that it's stable. In the other limit, if its carbon can also become graphite with no barrier, which may be too easy, the precursor alone first goes on depositing at 100 °C in rev-vdW-DF2. Only bare C atoms and chains become graphite, so any other fragments can jam the face, and delay that by over 100 K. ", "rev-vdW-DF2": {"outcomes": {"50 °C": "no growth of Ru", "75 °C": "no growth of Ru, with solid C favoured", "100 to 225 °C": "unlimited growth, with solid C favoured", "250 to 425 °C": "no growth of Ru, with solid C favoured", "450 to 525 °C": "unlimited growth, with solid C favoured", "550 to 650 °C": "unlimited growth, with solid C favoured; the precursor by itself deposits more if its residues can form RuC (which is unstable to its elements at 300 °C, and so stands for an impure film)"}, "°C": [100, 200, 250, 300, 350, 400], "Ru in a cycle": [0.8, 39, 630, 0, 0, 0, 0], "Ru from the precursor alone, with no sink for its carbon": [0.81, 42, 960, 100000], "Ru from the precursor alone, if its residues can form solids, and its carbon graphite, with no barrier": [0.81, 42, 960, 11000, 76000, 130000, 120000], "still_changing_in_the_last_cycle": "200 to 225 °C", "earlier_cycles_that_did_grow_where_the_last_doesn't,_if_ten_or_more": {"250 °C": 60, "275 °C": 20}, "where_the_layer_swings_from_cycle_to_cycle_so_that_the_last_ones'_mean_is_given": "450 °C", "C left in broken ligands by its first dose": [0, 0, 0, 0.075, 0.91, 4.7, 11], "at_75_°C_where_the_cycles_give_no_growth": {"left_on_each_nm2": {"CO*": 12, "H*": 5.3}, "most_limiting_step": "CO* → CO(g), in the dose and purge of HCHO. Its barrier on the bare face is 2.03 eV. Made ten times faster both ways, it raises the growth a few cycles later from 0.057 to 0.42, the most of 9 tried that pile up no residue. Over the last 20 of 200 more cycles the mean growth is 0.42 with that haste, and 0.057 without."}}, "r²SCAN+rVV10": {"outcomes": {"50 to 75 °C": "no growth of Ru", "100 to 275 °C": "unlimited growth, with solid C favoured", "300 to 475 °C": "no growth of Ru, with solid C favoured", "500 to 575 °C": "unlimited growth, with solid C favoured", "600 to 650 °C": "unlimited growth, with solid C favoured; the precursor by itself deposits more if its residues can form RuC (which is unstable to its elements at 300 °C, and so stands for an impure film)"}, "°C": [100, 200, 250, 300, 350, 400], "Ru in a cycle": [0.16, 6.7, 160, 1800, 0, 0, 0], "Ru from the precursor alone, with no sink for its carbon": [0.19, 6.9, 190, 2700, 5500, 12000, 57000], "Ru from the precursor alone, if its residues can form solids, and its carbon graphite, with no barrier": [0.19, 6.9, 190, 2800, 25000, 120000, 120000], "still_changing_in_the_last_cycle": "250 to 275 °C", "earlier_cycles_that_did_grow_where_the_last_doesn't,_if_ten_or_more": {"300 °C": 61, "325 °C": 23, "350 °C": 10}, "C left in broken ligands by its first dose": [0, 0, 0, 0.014, 0.17, 1.1, 3.9], "at_75_°C_where_the_cycles_give_no_growth": {"left_on_each_nm2": {"H*": 13, "CO*": 12}, "most_limiting_step": "CO* → CO(g), in the dose and purge of HCHO. Its barrier on the bare face is 2.22 eV. Made ten times faster both ways, it raises the growth a few cycles later from 0.035 to 0.2, the most of 9 tried that pile up no residue. Over the last 20 of 200 more cycles the mean growth is 0.2 with that haste, and 0.035 without."}}, "optB88-vdW": {"outcomes": {"50 °C": "no growth of Ru", "75 to 225 °C": "unlimited growth, with solid C favoured", "250 to 425 °C": "no growth of Ru, with solid C favoured", "450 to 550 °C": "unlimited growth, with solid C favoured", "575 to 600 °C": "unlimited growth, with solid C favoured; the precursor by itself deposits more if its residues can form RuC (which is unstable to its elements at 300 °C, and so stands for an impure film)", "625 to 650 °C": "unlimited growth, with solid C favoured"}, "°C": [100, 200, 250, 300, 350, 400], "Ru in a cycle": [2.4, 82, 900, 0, 0, 0, 0], "Ru from the precursor alone, with no sink for its carbon": [2.4, 100, 1900, 18000], "Ru from the precursor alone, if its residues can form solids, and its carbon graphite, with no barrier": [2.4, 100, 1900, 19000, 89000, 130000, 120000], "still_changing_in_the_last_cycle": "200 to 225 °C", "earlier_cycles_that_did_grow_where_the_last_doesn't,_if_ten_or_more": {"250 °C": 40, "275 °C": 15}, "C left in broken ligands by its first dose": [0, 0, 0, 6.3, 15], "at_50_°C_where_the_cycles_give_no_growth": {"left_on_each_nm2": {"CO*": 12, "H*": 3.9}, "most_limiting_step": "CO* → CO(g), in the dose and purge of HCHO. Its barrier on the bare face is 1.99 eV. Made ten times faster both ways, it raises the growth a few cycles later from 0.015 to 0.095, the most of 10 tried that pile up no residue. Over the last 20 of 200 more cycles the mean growth is 0.095 with that haste, and 0.015 without."}}, "RPBE": {"outcomes": {"50 °C": "no growth of Ru", "100 to 325 °C": "unlimited growth, with solid C favoured", "350 to 450 °C": "no growth of Ru, with solid C favoured", "475 to 650 °C": "unlimited growth, with solid C favoured"}, "°C": [100, 200, 250, 300, 350, 400], "Ru in a cycle": [720, 0.054, 0.039], "Ru from the precursor alone, with no sink for its carbon": [900, 2700, 450, 110], "Ru from the precursor alone, if its residues can form solids, and its carbon graphite, with no barrier": [900, 2900, 7600, 12000], "still_changing_in_the_last_cycle": "250 to 375 °C", "earlier_cycles_that_did_grow_where_the_last_doesn't,_if_ten_or_more": {"350 °C": 58, "375 °C": 24, "400 °C": 11}, "C left in broken ligands by its first dose": [0, 0, 0, 0, 0.017, 0.49], "at_75_°C_where_the_cycles_give_no_growth": {"left_on_each_nm2": {"CO*": 6.0}, "most_limiting_step": "CO* → CO(g), in the dose and purge of HCHO. Its barrier on the bare face is 1.65 eV. Made ten times faster both ways, it raises the growth a few cycles later from 0.0037 to 0.028, the most of 13 tried that pile up no residue. Over the last 20 of 200 more cycles the mean growth is 0.028 with that haste, and 0.0037 without."}}, "rev-vdW-DF2, if every adsorbate crowds every other": {"50 to 75 °C": "no growth of Ru", "100 to 125 °C": "unlimited growth", "150 to 375 °C": "unlimited growth, with solid C favoured", "400 to 550 °C": "no growth of Ru, with solid C favoured", "575 °C": "no growth of Ru, with solid C favoured; the precursor by itself deposits more if its residues can form RuC (which is unstable to its elements at 300 °C, and so stands for an impure film)", "600 °C": "unlimited growth, with solid C favoured; the precursor by itself deposits more if its residues can form RuC (which is unstable to its elements at 300 °C, and so stands for an impure film)", "625 to 650 °C": "unlimited growth, with solid C favoured"}}, "one_simulated_cycle": {"about": "Cycle 100 of rev-vdW-DF2's simulation at 100 °C, on each nm². Only the largest amounts are given.", "doses": [{"dose": "Ru(chd)(CO)3", "gases_given_off_less_taken_up": {"CO(g)": 2.4, "H2(g)": 0.83, "Ru(chd)(CO)3(g)": -0.8, "C6H6(g)": 0.8}, "left_after_its_purge": {"CO*": 12, "H*": 3.6}}, {"dose": "HCHO", "gases_given_off_less_taken_up": {"HCHO(g)": -2500, "CO(g)": 2500, "H2(g)": 2500}, "left_after_its_purge": {"CO*": 12, "H*": 3.7}}]}, "simulated_window_up_to_400_°C": {"rev-vdW-DF2": "none", "r²SCAN+rVV10": "none", "optB88-vdW": "none", "RPBE": "none", "agreement": "No functional has one.", "rev-vdW-DF2, if every adsorbate crowds every other": "none"}}